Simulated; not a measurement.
{"formula": "KCaFeBr5", "space_group": "C2/c", "property": "magnetic ground state among collinear orders", "method": {"name": "r²SCAN+U+rVV10 (U = 2.5 eV on Fe)", "program": "dft", "known_error": "On oxides and halides with a U in our tests, it told rightly whether a magnet has a net moment or is an antiferromagnet in 158 of 184, missed measured ordered moments by 0.3 μB on average, and gave an order to 10 of 11 that really have none. Its competing phases and elements may have used any of our builds. Put on one zero, their energies agreed within 0.13 meV per atom in nine of ten, but about one magnetic run in fifty ended in another state."}, "notes": ["The moments are spins alone, and a site's is that within a sphere whose radius is about 0.4 of its atom's shortest bond.", "In our tests on five chlorides and bromides, the gap in r²SCAN with a U was up to 1.5 eV too narrow."], "caution": "Some of these results are doubtful; see the notes after them.", "values": {"magnetic_order": "antiferromagnetic", "kind_of_order_is_decided_in_this_method": true, "net_moment_μB_per_formula_unit": 0.0, "site_moments_μB": {"Fe": [3.56, -3.56]}, "list_of_orders": [{"order": "the ground state's order (spins opposed in all of the Fe–Fe pairs at 5.65 Å and none at 6.76 Å)", "energy_meV_per_magnetic_atom": -0.6}, {"order": "spins opposed in half of the Fe–Fe pairs at 5.65 Å and half at 6.76 Å", "energy_meV_per_magnetic_atom": -0.6}, {"order": "spins opposed in none of the Fe–Fe pairs at 5.65 Å and all at 6.76 Å", "energy_meV_per_magnetic_atom": -0.6}, {"order": "spins opposed in none of the Fe–Fe pairs at 5.65 Å and half at 6.76 Å", "energy_meV_per_magnetic_atom": -0.4}, {"order": "parallel spins", "energy_meV_per_magnetic_atom": 0}]}, "structure": {"cell": {"a": 9.21, "b": 12.345, "c": 10.113, "beta": 112.35}, "sites": [["K", "4e", 0, 0.3521, 0.25], ["Ca", "4a", 0, 0, 0], ["Fe", "4e", 0, 0.6816, 0.25], ["Br", "4e", 0, 0.0931, 0.25], ["Br", "8f", 0.1282, 0.2093, 0.6223], ["Br", "8f", 0.1758, 0.4333, 0.9473]], "relaxed_in": "r²SCAN+U+rVV10 (U = 2.5 eV on Fe)", "starting_structure": "a calculated one from the Alexandria database"}, "ground_state": {"method": "r²SCAN+U+rVV10", "program": "dft", "energy_above_hull_meV_per_atom": 56}, "notes_on_the_results": {"notes": ["By their coarse meshes of k-points, the list's energies can be several meV off.", "The lowest orders that were compared lie within 1 meV per magnetic atom of each other, so in this method the crystal would order only below about 10 K, if at all, unless other pairs of spins couple more strongly.", "Spins are opposed in all of the Fe–Fe pairs at 5.65 Å and in none at 6.76 Å. The spins form alternating (100) layers, 4.3 Å apart.", "This is the lowest state found from ten collinear starts. The list's distances and energies, per Fe, are from rougher runs with fewer k-points, on the structure relaxed from parallel spins. With the full k-points, and relaxed only where that promised a gain, this state lies 0.6 meV per Fe below parallel spins. Relaxing this order promised next to no gain, so its structure is the one to which the parallel start relaxed. The list leaves out further states, from −0.4 up.", "The electrons with a U may settle in several states, and this is the lowest that a search found in this cell."]}}